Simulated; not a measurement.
{"formula": "SrMgAl", "space_group": "Pnma", "property": "orbital make-up of the electronic states", "method": {"name": "r²SCAN, with Löwdin's projections of the states", "program": "our DFT code", "known_error": "In our tests on 61 crystals, our DFT code and VASP agreed within 0.05 eV on a centre and 1 point on a share nine times in ten, but another choice of orbitals often changes a share by 10 to 60% of itself, and typically moves a centre by 0.1 eV, or by 0.3 for an early metal's d and 0.7 for a metal's p."}, "notes": ["Our DFT code projects the states on free atoms' orbitals, made orthogonal by Löwdin's method, and our own script averages over energy, so counts and shares are approximate.", "A shell's centre is the mean energy of the middle 80% of its filled states, over all its element's atoms, and its marks are the means around their 10% and 90% points. Its count includes its share of the bonds, so a formally empty shell has one too.", "Energies are from the Fermi level, and states are counted down to −17 eV. A shell may have gaps between its marks, so its centre is a mean and needn't be a level. Weight in a distant band can pull a mark far out, and the centre too.", "Densities of states are of both spins, and are converged to about 5%, except beside narrow peaks and in dips. Those at the Fermi level are averaged over about 0.1 eV, so beside a steep edge they take in its tail.", "The rest of the states lies in shells that aren't named, such as most elements' outer s, or in no orbital, as between the atoms. Most metals' empty p shells aren't projected on, so their neighbours' counts and shares take in part of that weight.", "The empty d shell of Sr is projected on for the shares, and not for the counts.", "The d shell of Sr is wide enough to take in part of the neighbours' states, so its weight at the Fermi level can be too high."], "values": {"filled_shells": {"Al 3p": {"electrons_per_atom": 3.5, "centre_eV": -1.23, "lower_mark_eV": -2.9, "upper_mark_eV": -0.2}}, "states_at_the_fermi_level_per_eV_per_atom": 0.75, "mean_states_per_eV_per_atom_in_ranges_from_the_fermi_level": {"−1.5 to 0 eV": 0.65, "−0.3 to 0 eV": 0.76, "0 to 0.3 eV": 0.56, "0 to 1.5 eV": 0.45}, "shares_at_the_fermi_level_percent": {"Al 3p": 58, "Sr 4d": 32, "the rest": 10}, "states_at_the_fermi_level_per_eV_per_atom_of_its_element": {"Sr 4d": 0.73, "Al 3p": 1.3}}, "structure": {"cell": {"a": 8.135, "b": 4.949, "c": 8.6}, "sites": [["Sr", "4c", 0.0041, 0.25, 0.1921], ["Mg", "4c", 0.1616, 0.25, 0.5717], ["Al", "4c", 0.2956, 0.25, 0.8973]], "relaxed_in": "r²SCAN", "starting_structure": "a calculated one from the Alexandria database"}, "ground_state": {"method": "r²SCAN", "program": "our DFT code", "energy_above_hull_meV_per_atom": 47, "magnetic_order": "none"}, "notes_on_the_results": {"notes": ["Within 1.5 eV of the Fermi level the density of states, per eV and atom and averaged over about 0.1 eV, is highest (0.84) at −0.60 eV. It stays above half of that from −1.48 to +0.42 eV. Within 1.5 eV of the Fermi level it is lowest (0.19) at +0.70 eV.", "The remaining notes are on the crystal's structure and ground state.", "Another structure of this formula, one from Alexandria in space group Imma, lies 11 meV per atom below the crystal."]}, "run_times": {"this_property": ["Our DFT code, r²SCAN single point with density of states, 2 runs (12 atoms, 140 k-points, 832-point k-mesh for the density of states): 23 to 29 s each on 16 vCPUs (Intel Xeon).", "Of these, the runs added for the analysis of the shells (methods run: r²SCAN) used 6.1 vCPU-minutes.", "Of these, the runs added for the analysis of the Fermi level (methods run: r²SCAN) used 7.7 vCPU-minutes.", "A calculation may also rest on runs that weren't added for it."]}}